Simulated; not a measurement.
{"formula": "Rb3Bi2PuS6", "space_group": "C2/m", "property": "relaxed structure and formation energy", "method": {"name": "r²SCAN+rVV10", "program": "dft", "known_error": "On compounds of Pa to Cm in our tests, with or without rVV10, it missed over 50 measured formation enthalpies by 0.07 to 0.08 eV per atom and 147 volumes by 2.2% on average."}, "notes": ["A learned potential took the relaxation's first steps, and DFT finished it. No distortion of lower symmetry was looked for, except any that an order of spins or orbitals brings, so the crystal may be unstable against one.", "The values with spin–orbit coupling rest on a further run, with no atom moved and the spins started along c. All the others leave it out. With Pa to Cm we haven't tested the coupling's effect on the formation energy against measurement, and it can differ much between functionals and between programs.", "The hull is built from a list of measured and predicted phases of these elements, in the same method. Most of those were relaxed by a learned potential and then loosely by DFT, which in a few left the potential's cell as it was.", "In our tests the cohesive energies of Th to Cm missed by up to 1 eV per atom.", "Without spin–orbit coupling, which lowers free atoms of Tl, Pb, Bi and Po, the cohesive energy is too high.", "The density takes Pu's mass number as 244.", "A label such as Rb1 counts that element's sites, in the structure's order.", "Our list of phases has no other structure of this formula, so none was compared.", "A partly filled 5f shell has several states in r²SCAN, and a calculation can end in one that is up to 0.1 eV per atom above the lowest, with another gap and another ranking of the magnetic orders.", "The moments on plutonium are the spins alone, without the orbital moment, which opposes the spin and is usually as large or larger. The real moments on plutonium, and their order, may be quite different, or they may vanish. With five 5f electrons plutonium's real moment is about 1 μB at most, and with six it is zero, so a larger spin here doesn't mean a larger real moment.", "Plutonium has no stable isotope, so this crystal is radioactive.", "Its two gaps alone don't show whether spin–orbit coupling has inverted the bands.", "With spin–orbit coupling a gap in r²SCAN+rVV10 is usually too narrow, unless the bands are inverted, so it needn't be nearer the real one than the gap without.", "r²SCAN+rVV10 can choose the wrong magnetic order, or give one to a crystal that really has none."], "values": {"formation_energy_eV_per_atom": -1.279, "energy_above_hull_meV_per_atom": 0, "cohesive_energy_eV_per_atom": 3.76, "band_gap_eV": 1.03, "gap_is_direct": true, "least_direct_gap_eV": 1.03, "density_g_per_cm3": 5.41, "volume_Å3_per_atom": 28.4, "magnetic_order": "antiferromagnetic", "kind_of_order_is_decided_in_this_method": true, "net_moment_μB_per_formula_unit": 0.0, "formation_energy_with_spin_orbit_eV_per_atom": -1.212, "band_gap_with_spin_orbit_eV": 0.55, "dimensions_of_bonding": 3, "is_polar": false, "nearest_neighbours_Å": {"Pu–S": 2.82, "Bi–S": 2.85, "Rb–S": 3.3}, "neighbours": {"Rb1": "6 S (4 at 3.30 and 2 at 3.31 Å) [RbS₆ octahedron, angles 77 to 103°]", "Rb2": "6 S at 3.31 Å [RbS₆ octahedron, angles 77 to 103°]", "Bi": "6 S at 2.85 Å [BiS₆ octahedron, angles 85 to 94°]", "Pu": "6 S (4 at 2.82 and 2 at 2.84 Å) [PuS₆ octahedron, angles 86 to 94°]", "S1": "1 Pu at 2.84 Å, 2 Bi at 2.85 Å and 3 Rb at 3.31 Å", "S2": "1 Pu at 2.82 Å, 2 Bi at 2.85 Å and 3 Rb (1 at 3.30 and 2 at 3.31 Å)"}, "lowest_mixture_of_other_formulas": [{"formula": "RbBiS2", "space_group": "R-3m", "share_of_atoms": 0.667, "formation_energy_eV_per_atom": -0.934, "structure_is_from": "the Materials Project"}, {"formula": "RbPuS2", "space_group": "R-3m", "share_of_atoms": 0.333, "formation_energy_eV_per_atom": -1.953, "structure_is_by_analogy": true}], "energy_above_that_mixture_meV_per_atom": -5}, "structure": {"cell": {"a": 7.202, "b": 12.442, "c": 7.979, "beta": 107.58}, "sites": [["Rb", "2a", 0, 0, 0], ["Rb", "4g", 0, 0.3312, 0], ["Bi", "4h", 0, 0.1665, 0.5], ["Pu", "2d", 0, 0.5, 0.5], ["S", "4i", 0.2354, 0, 0.702], ["S", "8j", 0.2322, 0.3348, 0.6995]], "relaxed_in": "r²SCAN+rVV10", "before_relaxation": {"source": "a calculated one from the Alexandria database", "space_group": "C2/m", "cell": {"a": 7.274, "b": 12.6, "c": 8.047, "beta": 107.52}, "sites": [["Rb", "2a", 0, 0, 0], ["Rb", "4g", 0, 0.3307, 0], ["Bi", "4h", 0, 0.1663, 0.5], ["Pu", "2d", 0, 0.5, 0.5], ["S", "4i", 0.2373, 0, 0.6978], ["S", "8j", 0.2298, 0.3357, 0.6969]]}}, "notes_on_the_results": {"notes": ["Through its 6 S, Bi shares edges with 3 Bi and 3 Pu. Through its 6 S, Pu shares edges with 6 Bi. That count leaves out Rb.", "The formation energy is relative to bcc Rb, rhombohedral Bi, distorted δ-Pu (not its usual form, antiferromagnetic in r²SCAN+rVV10, unlike the real metal) and orthorhombic S₈.", "Its gap is called direct or indirect in the zone of the magnetic cell, which is twice as large as the crystal's primitive cell and folds its bands. r²SCAN puts the filled 5f levels of plutonium too high and the empty ones too low, so the real gap may be much wider than r²SCAN's."]}, "run_times": {"relaxation_and_ground_state": ["The learned potential PET-OMat, first guess at the structure, which DFT may not use (12 atoms): 8 s on 4 vCPUs (AMD EPYC).", "r²SCAN+rVV10 single point, 6 runs (12 atoms, spin-polarised): from 93 s (36 k-points, light settings) to 3.4 min (30 k-points) on 4 vCPUs (Intel Xeon), summing to 13 min.", "r²SCAN+rVV10 single point, 9 runs (spin-polarised): from 55 s (24 atoms, 18 k-points, light settings) to 6.3 min (24 atoms, 60 k-points) on 16 vCPUs (Intel Xeon), summing to 23 min.", "r²SCAN+rVV10 relaxation, 4 runs (spin-polarised): from 2.2 min (24 atoms, 20 k-points, 2 steps) to 3.3 min (12 atoms, 108 k-points, 7 steps) on 16 vCPUs, summing to 11 min.", "r²SCAN+rVV10 single point with band energies, 3 runs (24 atoms, spin-polarised): from 2.8 min (60 k-points, bands at 17 k-points) to 3.8 min (12 k-points, bands at 10 k-points) on 16 vCPUs (Intel Xeon), summing to 9.5 min.", "r²SCAN+rVV10+SOC single point with band energies, 2 runs (24 atoms, 12 k-points): 8.4 min (bands at 10 k-points) and 53 min (with a search for the band edges over many further k-points) on 16 vCPUs (Intel Xeon).", "Together these used 29 vCPU-hours."]}}